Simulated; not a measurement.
{"step": "TaNBr* → TaBr* + N*", "face": "ε-TaN(10-11)", "about": "Part of a network of reactions for the thermal atomic layer deposition of TaN on itself. The slab was cut from the crystal at rev-vdW-DF2's lattice (a = 5.210, c = 2.913 Å), and is 9.2 Å thick, with its lowest 58% of atoms held and N outermost. In rev-vdW-DF2 it had the lowest surface energy of 12 endings with the film's own formula, of 4 low-index faces that aren't polar, each in its smallest cell. In rev-vdW-DF2's tests of this slab with Cl, CO and an adatom, a finer k-mesh than the energies' moved an energy of adsorption by up to 0.02 eV (0.7%), a wider cell (where the site was the same) by 0.006 eV (0.3%), and more held layers by 0.03 eV (1.1%), where the percentages are of those energies' mean size. Vibrations are taken on a rigid slab, so by the reduced mass the stretch of a bond to one of its N, other than H's, can be a quarter or more too low. The film is taken to be this form of the crystal, though it may grow in another, or be amorphous.", "method": "Plane-wave PAW DFT in our DFT code. rev-vdW-DF2 made the structures and vibrations, from starts that learned potentials proposed, and r²SCAN+rVV10, optB88-vdW and RPBE are single points on those structures. optB88-vdW is close kin to rev-vdW-DF2, so their agreement shows little, and RPBE has no dispersion, so it binds large fragments too weakly. A star marks what is adsorbed. Each fragment is alone in its cell on a clean face, where a film that grows is crowded and rough. Energies are electronic, with no zero-point energy unless they say so. The slab is Ta48N48, with its lowest 56 atoms held, in a cell of 1.12 nm² by 25 Å, with a dipole correction. Its k-mesh is 2×2 shifted for structures and 3×3 shifted for energies, which are extrapolated from a Gaussian smearing of 0.2 eV. Each energy had a search for lower electronic states. rev-vdW-DF2's also tested for a magnet, and the other methods have spin only where it found one. Wavenumbers are with the slab held still, so by the reduced mass the stretch of a bond to one of its atoms is too low, by up to about half where that atom is much the lighter. Reactants and products are each at their lowest found, and apart, from runs that aren't among those timed here. Atoms count as bonded within 1.22 times the sum of their covalent radii plus 0.1 Å, and hollows of different stacking aren't told apart.", "search": "The learned potential PET-MAD began 18 scans and 40 guesses with the bonds half made, and refined the lowest, which it also tried at 24 other places. Another learned potential climbed from 32 copies of the lowest tops. DFT tried 2 of the lowest paths, and a lower one may exist. Moves between sites and conformers are taken to be faster than the step. One calculator jumped between all these structures, which is the likely cause of any warning on its trajectory's energy.", "known_errors": ["Against 15 barriers of small molecules on Ru, Rh, Ir and NiAl, derived from measurements (three are those of functionals that match molecular beams, one of them RPBE), the mean absolute error was 0.41 eV (46% of the mean size) in rev-vdW-DF2, 0.50 (55%) in r²SCAN+rVV10, 0.35 (39%) in optB88-vdW and 0.16 (18%) in RPBE. On average rev-vdW-DF2 put the 7 from the gas 0.56 eV (77%) too low, the 5 splittings on the surface 0.29 eV (31%) too low and the 3 recombinations 0.28 eV (22%) too high. In rev-vdW-DF2, 29 differences between them of over 0.2 eV (0.87 on average) were 58% off, and 86% had the right sign. So rev-vdW-DF2 missed our pass mark (0.2 eV and 25%, with differences under 50% off and 85% right in sign). RPBE met it. Trends between faces are barely tested. No measured case had a halogen, a precursor or a large ligand, or was on Mo or a silicide.", "In all 26 whole reactions that were checked against tabulated enthalpies (of metal halides, carbonyls and RuO₄), all four methods put the way from the gaseous precursor to the film too far uphill, by a mean 1.6 to 1.9 eV a molecule (47% to 57% of the mean size). Their spread doesn't show this error, and how it's shared among the steps is unknown.", "A random 162 steps were searched again on PET-MAD alone, about three times as hard and from another seed. In rev-vdW-DF2 its top was over 0.1 eV lower (about 14% of a typical barrier) in 24, and that much higher in 11. Only 10 of the lower ones were converged saddles that lead to the products, and those were at most 0.5 eV lower.", "As a test of the program alone, VASP made r²SCAN+rVV10 single points on the same structures for 1099 steps of smaller fragments without spin. Its barriers differed from our DFT code's by a mean 0.004 eV (0.6% of their mean size), and by at most 0.03."], "outcome": "The top is a saddle that was converged on DFT's forces, with a negative curvature along its mode. DFT relaxations from its two sides gave the structures before and after it. Those could stop at 0.05 eV/Å, so either may be a shelf and no true minimum.", "top_above_the_reactants_eV": {"rev-vdW-DF2": 1.39, "r²SCAN+rVV10": 1.51, "optB88-vdW": 1.33, "RPBE": 1.36, "range": "0.18 eV, 13% of their mean size (0.18 eV without RPBE)"}, "reaction_energy_eV": {"rev-vdW-DF2": 0.95, "r²SCAN+rVV10": 1.03, "optB88-vdW": 0.9, "RPBE": 0.86, "range": "0.17 eV, 18% of their mean size (0.13 eV without RPBE)", "signs": "agree"}, "rates": {"about": "By transition-state theory, at kT/h over the highest in free energy of the top and the two sides, with no tunnelling, diffusion or count of equivalent paths. Where two fragments meet, a constant is per site, and is to be multiplied by both coverages. The adsorbate's atoms vibrate harmonically on a rigid slab, with imaginary modes and those under 50 cm⁻¹ raised to that, which understates the entropy of what is loosely bound.", "°C": [200, 300, 400], "forward": {"rev-vdW-DF2_zero_point_change_to_the_top_eV": -0.03, "rev-vdW-DF2_prefactor_over_the_top_at_300_°C_per_s": "7.3e+12", "log10_rate_constant_per_s": {"rev-vdW-DF2": [-1.7, 0.9, 2.7], "r²SCAN+rVV10": [-3.0, -0.2, 1.8], "optB88-vdW": [-1.0, 1.4, 3.2], "RPBE": [-1.4, 1.1, 2.9], "range": [2.0, 1.6, 1.4], "range_without_RPBE": [2.0, 1.6, 1.4]}}, "backward": {"rev-vdW-DF2_zero_point_change_to_the_top_eV": -0.01, "rev-vdW-DF2_prefactor_over_the_top_at_300_°C_per_s": "3.9e+12", "log10_rate_constant_per_s": {"rev-vdW-DF2": [8.0, 8.8, 9.4], "r²SCAN+rVV10": [7.5, 8.4, 9.0], "optB88-vdW": [8.1, 8.9, 9.4], "RPBE": [7.3, 8.3, 8.9], "range": [0.8, 0.6, 0.5], "range_without_RPBE": [0.6, 0.5, 0.4]}}}, "in_rev-vdW-DF2": {"apart": {"TaNBr*": "Ta to 2 N and 4 Ta; N to 2 Ta", "TaBr*": "Ta to 2 N and 4 Ta", "N*": "N to 3 Ta"}, "along_the_path": {"before": {"eV_against_the_top_on_the_structures_mesh": -1.27, "parting_Ta1–N3_Å": 1.98, "bonded": "Ta to 2 N and 4 Ta; N to 2 Ta"}, "top": {"eV_against_the_top_on_the_structures_mesh": 0.0, "parting_Ta1–N3_Å": 3.34, "bonded": "Ta to 2 N and 4 Ta; N to 3 Ta"}, "after": {"eV_against_the_top_on_the_structures_mesh": -0.07, "parting_Ta1–N3_Å": 3.73, "bonded": "Ta to 2 N and 4 Ta; N to 3 Ta"}}, "at_the_top": {"bonds_to_the_slab_Å": {"Ta1–N(s)": [1.98, 2.03], "Ta1–Ta(s)": [2.87, 2.92, 2.97, 3.57], "N3–Ta(s)": [1.95, 2.17, 2.39]}, "own_bonds_Å": {"Ta1–Br2": 2.45}, "bader_charge_e": -0.6, "bader_charges_e": {"Ta1": 1.35, "Br2": -0.56, "N3": -1.39}, "work_function_eV": {"clean": 4.28, "with_it": 4.79}, "d_band_centre_of_the_bonded_atoms_when_clean_eV": 0.92, "largest_move_of_a_slab_atom_Å": 0.22, "wavenumbers_cm-1": "18 28 56 103 137 157 265 417 628", "structure_Å": "Ta1 0.00 0.00 0.99; Br2 0.44 0.35 3.38; N3 -3.08 1.16 0.40; Ta(s) -1.86 0.36 -1.22; Ta(s) 0.16 3.04 -0.88; Ta(s) 0.27 -2.31 -0.86; N(s) 0.21 0.98 -0.77; Ta(s) 2.44 0.29 -0.49; N(s) -1.28 -1.27 0.17; Ta(s) -5.04 0.38 -0.73; Ta(s) -3.08 2.90 -0.47"}}, "doubts": ["Some of these results are doubtful; see the notes after them."], "notes_on_the_results": {"doubts": ["On a rigid slab the saddle has no imaginary mode, so its lowest one is left out of the rates."]}, "run_times": ["a search for a fragment's poses with the learned potential PET-MAD (99 atoms): 767 s on 16 vCPUs (Intel Xeon).", "a search for a step's saddles with the learned potential PET-MAD (99 atoms): 1,009 s on 16 vCPUs (Intel Xeon).", "rev-vdW-DF2 search for a saddle and its ends in our DFT code, with the learned potential PET-MAD choosing the steps (99 atoms): 1,862 s on 16 vCPUs (Intel Xeon).", "rev-vdW-DF2 relaxation of a slab in our DFT code (96 atoms): 72 s on 16 vCPUs (AMD EPYC).", "rev-vdW-DF2 single point on a slab in our DFT code, with a search for lower electronic states, 3 runs (96 to 99 atoms): 51 to 1,073 s each on 16 vCPUs (Intel Xeon).", "r²SCAN+rVV10 single point on a slab in our DFT code, with a search for lower electronic states, 2 runs (96 to 99 atoms): 242 to 514 s each on 16 vCPUs (AMD EPYC, Intel Xeon).", "optB88-vdW single point on a slab in our DFT code, with a search for lower electronic states, 2 runs (96 to 99 atoms): 78 to 97 s each on 16 vCPUs (AMD EPYC).", "RPBE single point on a slab in our DFT code, with a search for lower electronic states, 2 runs (96 to 99 atoms): 153 to 181 s each on 16 vCPUs (Intel Xeon).", "searches for saddles and their ends with a learned potential, and not DFT (99 atoms): 19 s on one shared H100.", "rev-vdW-DF2 force constants of an adsorbate by finite differences in our DFT code (99 atoms): 590 s on 16 vCPUs (Intel Xeon)."]}